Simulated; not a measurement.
{"material": "amorphous Si₅₄Ca₃₅La₁₁ oxide", "nominal_atomic_percent": {"Ca": 13.49, "La": 4.24, "O": 61.46, "Si": 20.81}, "how_its_cells_were_made": "The learned potential PET-MAD-S 1.6 cooled 6 melts of about 99 atoms (starting temperature 3200 to 4000 K) at 71 to 88 K/ps, with its pressure corrected to DFT's, to 45% of their starting temperature, and then to 300 K in a few ps. VASP, in r²SCAN+rVV10 without spin, then relaxed each glass's atoms and volume at 0 K. Springs kept the hot anions from pairing. So fast a quench leaves more disorder than a real glass has, and the composition may really crystallise or unmix.", "cell": "Number 1 of 6. One cell's values scatter about the glass's.", "atoms_in_the_cell": {"Ca": 14, "La": 4, "O": 62, "Si": 21}, "structure": {"method": "A learned potential's quench, last relaxed in r²SCAN+rVV10 by our DFT code.", "cubic_cell_side_angstrom": 11.151, "positions_angstrom": {"Ca": [[5.7, 2.66, 6.79], [8.02, 10.05, 11.01], [6.26, 6.11, 5.7], [2.86, 0.13, 8.5], [10.34, 5.82, 5.56], [4.9, 11.1, 4.57], [3.14, 7.72, 9.77], [1.91, 0.82, 3.06], [8.44, 8.57, 7.96], [8.72, 2.27, 1.04], [9.1, 6.73, 0.01], [9.13, 1.54, 8.66], [7.18, 8.27, 2.95], [3.46, 3.71, 9.63]], "La": [[0.45, 4.09, 0.86], [5.07, 6.22, 1.39], [2.77, 5.38, 6.84], [3.15, 7.9, 4.29]], "O": [[0.87, 8.64, 8.24], [3.83, 9.59, 5.76], [9.12, 8.6, 1.63], [4.35, 7.24, 6.57], [1.43, 7.33, 5.96], [0.37, 5.04, 7.49], [2.83, 5.47, 4.37], [9.44, 4.81, 1.53], [5.49, 8.78, 1.35], [7.65, 1.21, 10.43], [0.76, 10.76, 9.75], [0.63, 8.72, 2.2], [6.13, 3.93, 5.03], [5.08, 6.75, 10.1], [7.51, 3.74, 2.72], [1.65, 3.45, 5.43], [7.45, 7.93, 10.09], [2.22, 5.85, 9.05], [6.92, 6.82, 7.8], [6.24, 1.63, 3.52], [5.99, 9.37, 7.31], [0.18, 1.02, 4.76], [7.55, 3.17, 8.17], [1.12, 8.35, 10.78], [8.44, 5.92, 4.06], [3.42, 2.84, 7.19], [3.66, 9.22, 8.35], [6.88, 10.25, 3.9], [10.54, 10.56, 0.72], [3.45, 4.27, 0.71], [3.56, 10.04, 2.91], [6.25, 0.6, 6.31], [5.27, 4.54, 8.14], [5.55, 0.67, 8.75], [7.88, 10.71, 8.37], [10.63, 1.87, 2.42], [3.06, 7.97, 1.35], [0.22, 4.92, 3.8], [4.92, 3.82, 2.73], [10.08, 7.92, 6.51], [8.68, 1.17, 4.21], [7.96, 0.34, 1.83], [10.28, 10.46, 3.3], [1.63, 0.88, 0.78], [7.2, 5.28, 9.92], [10.23, 0.39, 7.17], [1.18, 6.23, 1.32], [1.62, 1.05, 6.8], [1.16, 3.7, 9.8], [5.24, 7.08, 3.66], [3.4, 10.29, 0.29], [10.46, 1.75, 10.7], [5.25, 0.72, 0.22], [0.76, 9.86, 5.91], [3.67, 1.69, 1.75], [2.19, 3.4, 2.82], [7.33, 6.24, 1.71], [3.23, 1.55, 10.08], [3.3, 1.51, 4.8], [9.84, 8.92, 9.79], [5.78, 3.02, 10.14], [10.74, 5.69, 10.09]], "Si": [[6.22, 3.26, 3.59], [6.56, 6.77, 9.39], [1.4, 7.76, 1.13], [0.45, 8.42, 6.65], [6.54, 4.06, 9.04], [4.02, 9.39, 1.5], [7.46, 0.47, 3.34], [1.67, 4.39, 4.06], [0.24, 9.18, 9.64], [8.29, 5.23, 2.6], [3.6, 3.29, 1.96], [6.08, 1.39, 10.18], [10.16, 0.92, 3.61], [10.36, 9.55, 1.98], [6.47, 10.92, 7.65], [2.53, 2.19, 6.02], [0.29, 0.25, 6.22], [0.3, 0.54, 11.08], [0.7, 5.09, 9.08], [4.46, 8.81, 7.03], [3.53, 0.81, 0.31]]}}, "density": {"method": "The volume that VASP's r²SCAN+rVV10 gave after the learned potential's quench.", "known_error": "It was 4% from the measured density (root mean square) in 45 oxide glasses and dense films.", "g_per_cm3": 3.23}, "thermal_conductivity": {"method": "Calculated by the harmonic theory of Allen and Feldman, in r²SCAN+rVV10 without spin, by our plane-wave PAW DFT code. That relaxed the cell's atoms again at its volume, to 0.003 eV/Å, and found its force constants by perturbation theory, at 500 eV and Γ. They were interpolated to 4×4×4 wavevectors, with the long-ranged forces of the Born charges. A mode's diffusivity sums its couplings to the others by the heat flux, and we gave that sum's delta function a Gaussian's standard deviation of 1.2 meV, which is four spacings of the lower half of the modes. The modes have Bose–Einstein statistics, and the structure is frozen at every temperature. Anharmonicity, the long free paths of sound waves, any electrons' heat and a film's interfaces are left out.", "known_error": "It usually reads low, and it failed its check on films. For about 55 bulk oxide glasses at room temperature, it gave a median 0.8 of the measured value, and 0.65 to 1.1 for eight in ten. About a quarter of those were measured as diffusivities, which we multiplied by our own heat capacities. For 19 oxide and nitride films the median was 0.8 too, but that range was 0.5 to 1.6, and it predicted the changes between one laboratory's films no better than assuming none. In–Zn and In–Ga–Zn oxides read 0.45 to 0.75, and no oxide of Hf or Zr could be checked. Other temperatures are nearly unchecked, and the cold values can be much lower still, as Si₃N₄'s was at 100 K.", "at_300_k_w_per_m_k": 0.768, "along_x_y_and_z_at_300_k_w_per_m_k": [0.737, 0.793, 0.775], "by_temperature_w_per_m_k": {"100 K": 0.426, "150 K": 0.569, "200 K": 0.66, "250 K": 0.723, "300 K": 0.768, "400 K": 0.829, "500 K": 0.866, "600 K": 0.89}}, "dielectric_response": {"method": "Perturbation theory in r²SCAN+rVV10 by our DFT code, on a shifted 2×2×2 mesh, with the ions' part from the harmonic modes at Γ. One soft mode can dominate that part in a cell.", "known_error": "These weren't themselves checked against measurements. In 356 oxide cells both constants were a median 2% above those of a method in VASP, whose static constant erred by about 25% against measured oxides. That one was 1.6 to 1.8 times too high for five of nine films with much La or Zr, and only 0.4 to 0.6 of the four highest measured constants, those of Nb₂O₅, SrTa₂O₆, LaLuO₃ and a bismuth borate.", "electronic_dielectric_constant": 2.8, "static_dielectric_constant": 10.2, "mean_born_charges_e": {"Ca": 2.38, "La": 3.85, "O": -1.84, "Si": 3.12}}, "run_times": ["r²SCAN+rVV10 relaxation, perturbation theory with a field and Allen–Feldman sums in our DFT code (101 atoms): 452 s on 16 vCPUs (AMD EPYC)."]}